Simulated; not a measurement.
{"formula": "HfCrIr2", "space_group": "P4/mmm", "property": "Mössbauer parameters", "of": {"nucleus": "193Ir"}, "method": {"name": "r²SCAN", "program": "dft", "known_error": "These runs use the DFT code's usual PAW data, as the ground state did."}, "notes": ["The hyperfine field rests on the calculated magnetic order, leaves out its orbital and dipolar parts, which can be as large, and isn't given as a value. It has hardly been tested at this nucleus, and may be several times off.", "Spin–orbit coupling is left out, which can move the gradients at and beside Hf and Ir. In our tests it moved some heavy elements' by next to nothing, and Bi's in Bi₂Se₃ by over half.", "The gradients are those of the magnetic state, whose order, uneven filling of the orbitals or slight distortion can give a site a gradient or an asymmetry that the structure's symmetry forbids.", "The remaining notes are on the crystal's structure and ground state.", "r²SCAN puts the magnetic metals Cr, Fe and Co too low in energy beside many of their compounds, so one that has been made can seem unstable, most of all where that element is among its competing phases.", "r²SCAN can give a metal moments that are too large, or that the real one lacks, and can choose the wrong order."], "caution": "The crystal's structure or ground state is in some doubt; see the notes after the results.", "values": {"sites": {"Ir": {"isomer_shift_mm_per_s": 0.91, "quadrupole_splitting_mm_per_s": 2.49, "Vzz_1e21_V_per_m2": 15.5, "asymmetry": 0.51, "Vzz_axis": "along c", "contact_hyperfine_field_T": null}}}, "structure": {"cell": {"a": 4.148, "c": 3.626}, "sites": [["Hf", "1a", 0, 0, 0], ["Cr", "1c", 0.5, 0.5, 0], ["Ir", "2e", 0, 0.5, 0.5]], "relaxed_in": "r²SCAN", "starting_structure": "a calculated one from the Alexandria database"}, "ground_state": {"method": "r²SCAN", "program": "dft", "energy_above_hull_meV_per_atom": 3, "magnetic_order": "antiferromagnetic", "kind_of_order_is_decided_in_this_method": false}, "notes_on_the_results": {"notes": ["The parameters are for atoms at rest. Velocities are for the γ ray of 73 keV. The splitting has the sign of eQVzz, for the ground level's tabulated quadrupole moment Q of +751 mb (Stone, IAEA, INDC(NDS)-0833, 2021).", "At Ir the calculation gives a contact hyperfine field of zero.", "By Löwdin's projections in the DFT code, Ir's d orbitals hold 8.03 electrons, and dxy + dx²−y² − (dxz + dyz)/2 − dz² is −0.07, with z along the axis of Vzz. These counts move charge from anions to cations, so they compare only between sites with like neighbours, and to about 0.03 electron. A positive imbalance makes Vzz more positive, but uneven p orbitals, which aren't counted, often outweigh it.", "The isomer shift is against Ir metal, from the density at the nucleus by a straight line that is fitted to the measured shifts of 7 sites. So few sites make the known error itself unsure, and five of them are complex ions, which we calculated in salts of our own choice.", "The remaining notes are on the crystal's structure and ground state.", "The magnetic order is undecided, since the lowest states are too close to rank with confidence."]}, "run_times": {"this_property": ["r²SCAN single point with electric field gradients (8 atoms, 15×15×15 k-mesh, spin-polarised): 58 s on 16 vCPUs (Intel Xeon).", "r²SCAN single point with electric field gradients on a coarser k-mesh as a check (8 atoms, 1,536 k-points, spin-polarised): 93 s on 4 vCPUs (Intel Xeon).", "r²SCAN single point (8 atoms, 12×12×12 k-mesh, spin-polarised): 23 s on 16 vCPUs (AMD EPYC).", "Together these used 28 vCPU-minutes."]}}